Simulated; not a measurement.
{"material": "amorphous Ta₀.₇Al₀.₃O₁.₈₉N₀.₂₁ on 4H-SiC", "family": "amorphous insulators on GaN and silicon carbide", "design": {"channel": "4H-SiC", "host": "Ta", "guest": "Al", "share": 0.3, "nitrogen": 0.1}, "what": "band alignment of amorphous Ta₀.₇Al₀.₃O₁.₈₉N₀.₂₁ on 4H-SiC(0001)", "method": "The line-up is the mean of 10 stacks in r²SCAN, and the insulator's edges are the median of 6 vibrating cells in dielectric-dependent PBE0. All were quenched with the learned potential PET-MAD. The channel's edges are HSE06's, with spin–orbit coupling. The code is our DFT code, but for the channel's lattice and spin–orbit shift and the permittivity, which are VASP's. The interfaces are abrupt, with no interlayer. A stack has a gap if r²SCAN gives it over 0.3 eV at its one k-point. The others are averaged in, and the barriers are unsound if they are the majority. The optical permittivity is from r²SCAN in VASP.", "check_against_measurements": {"summary": "Barriers for holes were compared with 18 photoemission values from three groups, mostly of simple oxides on GaN. A change of insulator within one group's values was 0.63 eV off, against 1.03 eV for predicting no change, but among the metal oxides alone it was hardly better than predicting no change. Barriers for electrons failed the same check (1.6 eV off, no better than no change), and oxynitrides, the interface's own dipole and the other properties are unchecked.", "properties": {"barrier for holes": {"bar": "missed, with an error in a change of 0.63 eV, where 0.5 was allowed and predicting no change gives 1.03", "least_change_taken_as_resolved": "0.65 eV"}}, "failed": {"barrier for electrons": "an error in a change of 1.63 eV, against a bar of 0.50 and 1.60 for predicting no change"}}, "known_limit": "Against 12 measured cases on GaN and SiC, ten of this method's conduction edges were within about 0.8 eV, as often high as low. MgO's was about 3 eV too low, and that of an oxide of Al and Ti 1.5 eV too high. So a change in the barrier for electrons between insulators was no better than predicting none.", "caveats": ["By our own rule, a cell is partly crystallised if its cations' strongest Bragg peak is over half a perfect crystal's. Glassy ones have 0.15 to 0.4 of it, and some lie between.", "The hybrid's gaps of these glasses can miss those of real films by about 2 eV either way. Silica's is 9.9 eV against a measured 8.9 (Afanas'ev and Stesmans, 2000), and MgO's barriers on GaN are 2.3 eV for holes and 0.1 for electrons, against a measured 1.2 and 2.8 (Supardan and colleagues, 2019)."], "percent_of_stacks_with_a_gap": 100.0, "channel_gap_ev": 3.137, "values": {"electron_barrier_ev": 0.271, "hole_barrier_ev": 1.857, "insulator_gap_ev": 5.265, "density_g_cm3": 6.134, "optical_permittivity": 3.74}, "standard_errors_of_sampling": {"electron_barrier_ev": 0.118, "hole_barrier_ev": 0.132, "insulator_gap_ev": 0.064, "density_g_cm3": 0.054, "optical_permittivity": 0.058}, "partly_crystallised_but_counted_with_the_rest": {"stacks": "0 of 10", "cells_of_the_glass": "0 of 6"}, "definitions": "The barrier for holes is the channel's valence edge less the insulator's, and that for electrons is the insulator's conduction edge less the channel's. By our own rule, the glass's valence edge passes over one filled level for every 20 anions, which in oxides usually puts it 0.2 to 0.7 eV under the highest, and with nitrogen can put it further. Its conduction edge passes over up to as many empty levels that are spread over fewer than ten atoms.", "run_times": ["r²SCAN and HSE06 on the channel's crystal in our DFT code (8 atoms): 8 s on 16 vCPUs (Intel Xeon).", "melt, quench and vibrations of the glass with PET-MAD, 6 runs (102 atoms): 2,187 to 3,170 s each on 4 vCPUs (AMD EPYC).", "r²SCAN relaxation of the glass in our DFT code, 6 runs (102 atoms): 123 to 400 s each on 16 vCPUs (AMD EPYC, Intel Xeon).", "levels of the glass in our DFT code, once with HSE06 and twice with dielectric-dependent PBE0, 6 runs (102 atoms): 228 to 389 s each on 16 vCPUs (AMD EPYC, Intel Xeon).", "melt and quench of the insulator on the channel with PET-MAD, 10 runs (272 atoms): 1,093 to 1,656 s each on 16 vCPUs (AMD EPYC, Intel Xeon).", "r²SCAN relaxation of the stack in our DFT code, 10 runs (368 atoms): 179 to 360 s each on 16 vCPUs (AMD EPYC, Intel Xeon)."]}